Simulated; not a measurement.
{"formula": "K2Li(NH2)3", "space_group": "P4_2/m", "property": "Bader charges", "method": {"name": "r²SCAN, with Bader's analysis of the density", "program": "our DFT code", "known_error": "In our tests on over 100 crystals, our DFT code's and VASP's mean charges of an element differed by 0.01 e in the median, and by about 0.3 e at most, in perchlorates, where our DFT code's match a calculation with all the electrons."}, "notes": ["A Bader charge is not an oxidation state: in a salt it's usually smaller, and in an alloy it also counts how the atoms share the space.", "Our own script averages the atoms' charges, and gives any maximum of the density on a bond between two like atoms of a non-metal or metalloid to those atoms.", "The remaining notes are on the crystal's structure and ground state.", "The gap in r²SCAN is typically 20 to 30% too narrow, by our tests."], "values": {"mean_charges_e": {"K": 0.82, "Li": 0.89, "N": -1.38, "H": 0.27}, "mean_basin_volumes_Å3": {"K": 20.1, "Li": 3.4, "N": 20.0, "H": 5.5}}, "structure": {"cell": {"a": 6.843, "c": 11.667}, "sites": [["K", "2a", 0, 0, 0], ["K", "2f", 0.5, 0.5, 0.25], ["K", "4i", 0, 0.5, 0.1531], ["Li", "4j", 0.3613, 0.3503, 0], ["N", "4j", 0.2979, 0.6457, 0], ["N", "8k", 0.1968, 0.7157, 0.3511], ["H", "8k", 0.0648, 0.6563, 0.3731], ["H", "8k", 0.1585, 0.8181, 0.2913], ["H", "8k", 0.2635, 0.3231, 0.4319]], "relaxed_in": "r²SCAN", "starting_structure": "a measured one from the Crystallography Open Database"}, "ground_state": {"method": "r²SCAN", "program": "our DFT code", "energy_above_hull_meV_per_atom": 2, "magnetic_order": "none"}, "run_times": {"this_property": ["Our DFT code, r²SCAN single point with Bader charges (48 atoms, 72 k-points): 11 s on 16 vCPUs (AMD EPYC)."]}}